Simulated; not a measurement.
{"material": "Mg4Ir7As6", "space_group": "Im-3m (229)", "method": "Plane-wave PAW DFT in our DFT code, on a perfect, fully ordered crystal, which may really be disordered, or stable only at another pressure or temperature. The main method, r²SCAN, relaxed it at 0 K within its space group, and searched its primitive cell for a lower electronic or magnetic state. Its Fermi surface is in r²SCAN, PBEsol, LAK (the meta-GGA of Lebeda, Aschebrock and Kümmel), HSE06 and r²SCAN with spin–orbit coupling, all from that structure and any moments, with no further search. Spin–orbit coupling is left out unless it's named. The interpolated bands were cut into sheets at a row of energies, for a thermal mean at 295 K, and Chambers's formula was summed over the electrons' semiclassical orbits on them, without magnetic breakdown. Except in any section on phonons, the scattering isn't calculated. Every state is assumed to have either the same mean free path λ or the same relaxation time, whose size then cancels from the weak-field Hall coefficient. In r²SCAN, PBEsol, LAK, HSE06 and r²SCAN with spin–orbit coupling the sheets are the program's coarser ones, since the run with the usual ones failed. The Hall tensors for assumed scattering in r²SCAN, PBEsol, LAK, HSE06 and r²SCAN with spin–orbit coupling, at 295 K, and any bands' parts of them, come instead from further runs, in which our own code summed the weak-field limit of Chambers's formula over the sheets' triangles, with no orbits. Those sheets were cut at the usual accuracy.", "definitions": "The Hall tensor R is that of E = (R B) × J, and is negative for electrons. Its mean is a third of its trace. The Hall density is 1/|eR|, from that mean, and counts the carriers only for a single round pocket. ρλ is the resistivity times an equal path, and its mean is that of the mean conductivity. The Hall mobility is the size of the mean R over the mean resistivity, so in an anisotropic metal it mixes directions. It's left out where the anisotropy is extreme, or puts it above the mobility for every choice of axes. The ballistic conductance is per area of the named plane. x lies along a, y in the plane of a and b, and z at right angles to both.", "tests": "Our tests, as shares of a Hall tensor's largest component (or of 0.5e-10 m³/C, if that is more), for assumed scattering: in the main method, finer meshes and sheets moved about 4,000 metals' tensors at 0 K by a median 0.3%, about one in 100 by over 10%, and the worst by 56%. Our own sum over the triangles stands in for the orbits where the usual sheets failed, where ρλ differs over tenfold between directions, or where the tensors at 0 and 295 K lie very far apart. In PBEsol, VASP with BoltzTraP2 repeated 131 cells of up to 8 atoms within a median 2.5% for equal paths and 5% for equal times, though a tenth were over about 20% off, and the worst 73%. The finer settings moved the mean transverse magnetoresistance at 100 T nm by a median 0.3% of itself and up to 20%, where it's over 0.001%. HSE06's k-mesh is twice as coarse as the others', and neither it nor the phonons' meshes were tested.", "lab_check": "Our Hall coefficients missed their lab check, which was fixed beforehand for equal paths. In 15 nonmagnetic compounds at room temperature, two of them silicides and none an aluminide, the main method's differed from the measured ones by a median 59%, with one sign wrong, and 5 of 14 elements' signs were wrong too. For equal times the compounds' differed by 57%, with no sign wrong. With the phonons' own scattering they differed by 39%, with no sign wrong, in the 14 that gave a value. Most of the measurements are of films or were read off figures, and three doubtful ones were left out. Other studies of three of our worst misses, which we looked for only afterwards, differ from those used by up to tenfold and lie nearer to ours, so these figures may overstate our errors up to twofold.", "doubts": ["Some of these results are doubtful; see the notes after them."], "with_the_phonons'_scattering": "Its phonons weren't calculated, so its stability is unchecked too.", "Hall_coefficient_at_295_K_for_assumed_scattering_1e-10_m3_C": {"r²SCAN": {"equal_mean_free_paths": 4.94, "equal_relaxation_times": 3.95}, "PBEsol": {"equal_mean_free_paths": 1.03, "equal_relaxation_times": 1.47}, "LAK": {"equal_mean_free_paths": 5.35, "equal_relaxation_times": 5.55}, "HSE06": {"equal_mean_free_paths": 6.19, "equal_relaxation_times": 8.55}, "r²SCAN with spin–orbit coupling": {"equal_mean_free_paths": 3.4, "equal_relaxation_times": -0.053}}, "its_mean_for_equal_paths": {"sign": "All 5 methods with a value have it positive, though they share that assumption.", "range_across_methods_1e-10_m3_C": 5.16, "as_percent_of_their_mean_size": 120.0, "equal_times_give_the_opposite_sign_in": ["r²SCAN with spin–orbit coupling"]}, "from_that_mean": {"r²SCAN": {"sign": "as of holes", "Hall_density_1e22_per_cm3": 1.26, "Hall_density_per_atom": 0.199, "Hall_mobility_for_each_nm_of_path_cm2_V_s": 1.9}, "PBEsol": {"sign": "as of holes", "Hall_density_1e22_per_cm3": 6.04, "Hall_density_per_atom": 0.949, "Hall_mobility_for_each_nm_of_path_cm2_V_s": 0.424}, "LAK": {"sign": "as of holes", "Hall_density_1e22_per_cm3": 1.17, "Hall_density_per_atom": 0.183, "Hall_mobility_for_each_nm_of_path_cm2_V_s": 2.03}, "HSE06": {"sign": "as of holes", "Hall_density_1e22_per_cm3": 1.01, "Hall_density_per_atom": 0.159, "Hall_mobility_for_each_nm_of_path_cm2_V_s": 2.13}}, "by_band_in_r²SCAN_for_equal_paths": {"about": "The bands near the Fermi level, upwards in energy, but for those with next to no part. Two that a screw axis sticks together on a face of the zone count as one.", "bands": [{"percent_of_the_conductivity": 7.3, "part_of_the_mean_Hall_coefficient_1e-10_m3_C": 1.86}, {"percent_of_the_conductivity": 33.3, "part_of_the_mean_Hall_coefficient_1e-10_m3_C": 8.02}, {"percent_of_the_conductivity": 57.7, "part_of_the_mean_Hall_coefficient_1e-10_m3_C": -3.59}, {"percent_of_the_conductivity": 1.7, "part_of_the_mean_Hall_coefficient_1e-10_m3_C": -1.35}]}, "magnetoresistance": {"about": "The rise of the resistivity in a field, in % and to no finer than 0.001, for equal paths. It depends only on the field times the path. A mean is over fields and currents along x, y and z. These values have no lab check.", "transverse_mean": {"r²SCAN": {"100 T nm": 4.3, "1000 T nm": 57.0}, "PBEsol": {"100 T nm": 5.4, "1000 T nm": 68.0}, "LAK": {"100 T nm": 3.0, "1000 T nm": 47.0}, "HSE06": {"100 T nm": 2.1, "1000 T nm": 35.0}, "r²SCAN with spin–orbit coupling": {"100 T nm": 2.4, "1000 T nm": 38.0}}, "longitudinal_mean": {"r²SCAN": {"100 T nm": 2.4, "1000 T nm": 27.0}, "PBEsol": {"100 T nm": 2.7, "1000 T nm": 28.0}, "LAK": {"100 T nm": 1.7, "1000 T nm": 20.0}, "HSE06": {"100 T nm": 0.94, "1000 T nm": 11.0}, "r²SCAN with spin–orbit coupling": {"100 T nm": 0.89, "1000 T nm": 18.0}}}, "Fermi_surface": {"r²SCAN": {"rho_lambda_1e-16_ohm_m2": 26.0, "mean_speed_1e5_m_s": 3.93, "ballistic_conductance_1e15_S_m2": {"(001)": 0.27, "(110)": 0.29, "(111)": 0.301}}, "PBEsol": {"rho_lambda_1e-16_ohm_m2": 24.4, "mean_speed_1e5_m_s": 4.04, "ballistic_conductance_1e15_S_m2": {"(001)": 0.291, "(110)": 0.31, "(111)": 0.32}}, "LAK": {"rho_lambda_1e-16_ohm_m2": 26.4, "mean_speed_1e5_m_s": 3.9, "ballistic_conductance_1e15_S_m2": {"(001)": 0.263, "(110)": 0.286, "(111)": 0.301}}, "HSE06": {"rho_lambda_1e-16_ohm_m2": 29.0, "mean_speed_1e5_m_s": 4.43, "ballistic_conductance_1e15_S_m2": {"(001)": 0.234, "(110)": 0.26, "(111)": 0.276}}, "r²SCAN with spin–orbit coupling": {"rho_lambda_1e-16_ohm_m2": 32.8, "mean_speed_1e5_m_s": 3.64, "ballistic_conductance_1e15_S_m2": {"(001)": 0.207, "(110)": 0.23, "(111)": 0.243}}}, "at_0_K": {"Hall_coefficient_1e-10_m3_C": {"r²SCAN": {"equal_mean_free_paths": 12.4, "equal_relaxation_times": 7.33}}, "largest_change_of_a_component_with_finer_meshes_and_sheets_in_r²SCAN": {"equal_mean_free_paths": {"1e-10_m3_C": 0.002, "percent_of_the_largest_component": 0.0}, "equal_relaxation_times": {"1e-10_m3_C": 0.002, "percent_of_the_largest_component": 0.0}}}, "copper_calculated_likewise": {"Hall_coefficient_at_295_K_1e-10_m3_C": {"with_the_phonons'_scattering": {"r²SCAN": -0.399, "PBEsol": -0.389, "RPBE": -0.477}, "equal_mean_free_paths": {"r²SCAN": -0.357, "PBEsol": -0.358, "LAK": -0.35, "HSE06": -0.375}, "equal_relaxation_times": {"r²SCAN": -0.452, "PBEsol": -0.453, "LAK": -0.444, "HSE06": -0.472}}, "transverse_magnetoresistance_at_100_T_nm_percent": {"r²SCAN": 0.027, "PBEsol": 0.027, "LAK": 0.027, "HSE06": 0.028}}, "structure_in_r²SCAN": {"conventional_cell": {"lengths_A": [8.1159, 8.1159, 8.1159], "angles_deg": [90.0, 90.0, 90.0]}, "primitive_vectors_A": [[-4.058, 4.058, 4.058], [4.058, -4.058, 4.058], [4.058, 4.058, -4.058]], "fractional_sites": [["Mg", 0.5, 0.5, 0.5], ["Mg", 0.0, 0.0, 0.5], ["Mg", 0.0, 0.5, 0.0], ["Mg", 0.5, 0.0, 0.0], ["Ir", 0.0, 0.0, 0.0], ["Ir", 0.5, 0.75, 0.25], ["Ir", 0.5, 0.25, 0.75], ["Ir", 0.25, 0.5, 0.75], ["Ir", 0.75, 0.5, 0.25], ["Ir", 0.75, 0.25, 0.5], ["Ir", 0.25, 0.75, 0.5], ["As", 0.0, 0.3146, 0.3146], ["As", 0.0, 0.6854, 0.6854], ["As", 0.3146, 0.0, 0.3146], ["As", 0.6854, 0.0, 0.6854], ["As", 0.3146, 0.3146, 0.0], ["As", 0.6854, 0.6854, 0.0]]}, "notes_on_the_results": {"doubts": ["In HSE06 the program warned of a possible lower state, with a gap or unpaired spins, though true metals can get that warning too. None was searched for.", "In PBEsol and r²SCAN with spin–orbit coupling the Hall tensor's terms change sharply with energy, which our row of energies may not resolve, so at 295 K it may be 10% off or more."]}, "run_times": ["r²SCAN relaxation of the crystal, with a search for lower electronic states, in our DFT code (17 atoms): 221 s on 32 vCPUs (AMD EPYC 9755).", "r²SCAN Fermi sheets at 295 K, with their orbits in a magnetic field, in our DFT code, in which at least one calculation stopped for want of memory: 40 s on 16 vCPUs (AMD EPYC).", "r²SCAN Fermi sheets at 295 K, with their orbits in a magnetic field, in our DFT code (17 atoms): 109 s on 16 vCPUs (AMD EPYC).", "r²SCAN Fermi sheets at 0 K, with their orbits in a magnetic field, in our DFT code, 2 runs (17 atoms): 70 to 96 s each on 16 vCPUs (AMD EPYC, Intel Xeon).", "PBEsol Fermi sheets at 295 K, with their orbits in a magnetic field, in our DFT code, in which at least one calculation stopped for want of memory: 77 s on 16 vCPUs (Intel Xeon).", "PBEsol Fermi sheets at 295 K, with their orbits in a magnetic field, in our DFT code (17 atoms): 107 s on 16 vCPUs (AMD EPYC).", "LAK Fermi sheets at 295 K, with their orbits in a magnetic field, in our DFT code, in which at least one calculation stopped for want of memory: 61 s on 16 vCPUs (Intel Xeon).", "LAK Fermi sheets at 295 K, with their orbits in a magnetic field, in our DFT code (17 atoms): 133 s on 16 vCPUs (Intel Xeon).", "HSE06 Fermi sheets at 295 K, with their orbits in a magnetic field, in our DFT code, in which at least one calculation stopped for want of memory: 121 s on 16 vCPUs (AMD EPYC).", "HSE06 Fermi sheets at 295 K, with their orbits in a magnetic field, in our DFT code (17 atoms): 64 s on 16 vCPUs (Intel Xeon).", "r²SCAN with spin–orbit coupling Fermi sheets at 295 K, with their orbits in a magnetic field, in our DFT code, in which at least one calculation stopped for want of memory: 262 s on 16 vCPUs (Intel Xeon).", "r²SCAN with spin–orbit coupling Fermi sheets at 295 K, with their orbits in a magnetic field, in our DFT code (17 atoms): 164 s on 16 vCPUs (Intel Xeon).", "r²SCAN Fermi sheets at 295 K, for the sum over their triangles, in our DFT code (17 atoms): 745 s on 16 vCPUs (Intel Xeon).", "PBEsol Fermi sheets at 295 K, for the sum over their triangles, in our DFT code, in which at least one calculation stopped for want of memory: 87 s on 16 vCPUs (Intel Xeon).", "PBEsol Fermi sheets at 295 K, for the sum over their triangles, in our DFT code (17 atoms): 883 s on 32 vCPUs (Intel Xeon).", "LAK Fermi sheets at 295 K, for the sum over their triangles, in our DFT code (17 atoms): 562 s on 16 vCPUs (Intel Xeon).", "HSE06 Fermi sheets at 295 K, for the sum over their triangles, in our DFT code (17 atoms): 717 s on 16 vCPUs (Intel Xeon).", "r²SCAN with spin–orbit coupling Fermi sheets at 295 K, for the sum over their triangles, in our DFT code (17 atoms): 1,598 s on 16 vCPUs (Intel Xeon)."]}